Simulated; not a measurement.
{"formula": "Zr6PdSb2", "space_group": "P-62m", "property": "plasma frequency and Fermi velocity", "method": {"name": "r²SCAN", "program": "The DFT code and BoltzTraP2 26.3.1", "known_error": "In our tests on 28 metals, its plasma frequencies missed the measured ones by 13% in the median and were mostly too high, most of all in the magnets Fe and FeSn, at 1.7 and 2.6 times the measured."}, "notes": ["BoltzTraP2 interpolated the bands from 120 irreducible k-points. The sums over the Fermi surface are at 300 K, without spin–orbit coupling. The plasma frequency is Drude's, unscreened. All electrons are taken to have one mean free path λ, which isn't calculated. Correlations that make electrons heavier are left out."], "values": {"plasma_frequency_eV": 3.2, "rms_fermi_velocity_1e5_m_per_s": 3.55, "resistivity_times_mean_free_path_1e-16_ohm_m2": 17.7, "lowest_plasma_frequency_eV": 1.76, "highest_plasma_frequency_eV": 4.94, "resistivity_times_mean_free_path_along_best_axis_1e-16_ohm_m2": 7.54, "resistivity_times_mean_free_path_along_worst_axis_1e-16_ohm_m2": 53.8}, "structure": {"cell": {"a": 7.852, "c": 3.705}, "sites": [["Zr", "3f", 0.4064, 0, 0], ["Zr", "3g", 0.7497, 0, 0.5], ["Pd", "1a", 0, 0, 0], ["Sb", "2d", "1/3", "2/3", 0.5]], "relaxed_in": "r²SCAN", "starting_structure": "a calculated one from the Open Quantum Materials Database"}, "ground_state": {"method": "r²SCAN", "program": "dft", "energy_above_hull_meV_per_atom": 0, "magnetic_order": "none"}, "notes_on_the_results": {"notes": ["The plasma frequency is 1.76 eV in the ab plane and 4.94 along c, with a root mean square of 3.20. On their own k-mesh, these sums have 0.68 states per eV and atom at the Fermi level.", "The resistivity times λ is 53.8 × 10⁻¹⁶ Ω m² in the ab plane and 7.54 along c, with a harmonic mean of 17.7."]}, "run_times": {"this_property": ["r²SCAN single point with band energies (9 atoms, 275 k-points, bands at 49 k-points): 24 s on 4 vCPUs (AMD EPYC).", "r²SCAN single point with band energies, 2 runs (9 atoms, 275 k-points): 9 s (bands at 120 k-points) and 18 s (bands at 320 k-points) on 16 vCPUs (AMD EPYC).", "BoltzTraP2, band interpolation and Boltzmann transport, 2 runs (9 atoms): 3 s (9 bands, 49 irreducible k-points) and 4 s (11 bands, 120 irreducible k-points) on 4 vCPUs (Intel Xeon).", "Together these used 9.3 vCPU-minutes."]}}